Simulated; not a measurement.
{"formula": "KBe2B3O7", "space_group": "C2/c", "property": "lattice thermal conductivity", "of": {"temperature_K": 600}, "method": {"name": "the phonons' Boltzmann equation with three-phonon, four-phonon and isotope scattering, and wave-like tunnelling between branches, on forces from r²SCAN", "program": "The DFT code, and phono3py 4.13, with our own scripts for the force constants, the four-phonon rates and the isotopes' scattering", "known_error": "In our test of r²SCAN near 300 K on 44 crystals that are bonded in three dimensions, it lay typically 13% above single crystals' measured values and 50% above polycrystals', and one in ten was off by a factor of 2. Our first tests had four-phonon rates from the quartic constants alone. With this record's method, on r²SCAN's or r²SCAN+rVV10's forces from the DFT code, 68 crystals' conductivities near 300 K lay a median of 12% above their measured values, and missed them by a factor of 1.3 on average. Most of those have no molecular ion."}, "notes": ["The conductivity is a mean over directions, for the perfect lattice as it is at 0 K, whether or not that survives to this temperature.", "The force constants were fitted to the forces in 70 randomly displaced supercells, with Born charges found by perturbation theory with r²SCAN.", "The strongest bonds set the cubic forces' share, which says little of a loosely held atom.", "The carriers' medians are weighted by the heat that each mode carries, and that of the free path needn't be the product of the other two. These medians follow whichever modes still carry the heat, so more scattering can raise them.", "The carriers' speed along a direction is only its part that way, and the figures that name no direction are of the mean.", "Branches are counted from the lowest at each wavevector.", "The phonons' mesh has 210 wavevectors, and a listed mode's share of the heat is that of all its equivalent wavevectors together. The modes nearest Γ also stand for the longer waves that the mesh misses, so their shares, and those of the lowest frequencies, depend on the mesh. The four-phonon rates are sampled at random, so the lifetime and share of a mode that is scattered mostly that way can be far off.", "Tunnelling between branches is in the conductivity, and is left out of the shares of the heat and of the medians.", "An element's sites are numbered in the order in which the structure lists them.", "Wavevectors q are in the reciprocal axes of the conventional cell.", "The remaining notes are on the crystal's structure and ground state.", "The gap in r²SCAN is typically 20 to 30% too narrow, by our tests."], "values": {"conductivity_W_per_m_K": 2.8, "conductivity_by_axis_W_per_m_K": {"a": 3.5, "b": 3.3, "c": 1.8}, "principal_conductivities_W_per_m_K": [1.6, 3.3, 3.5], "isotopically_pure_conductivity_W_per_m_K": 2.9, "conductivity_in_100_nm_grains_W_per_m_K": 2.6, "conductivity_by_axis_within_one_100_nm_grain_W_per_m_K": {"a": 3.3, "b": 3.0, "c": 1.6}, "frequency_below_which_heat_is_carried_in_100_nm_grains_cm-1": {"50%": 108, "90%": 670}, "percent_of_heat_by_the_lowest_three_branches_in_100_nm_grains": 44, "lattice_thermal_diffusivity_mm2_per_s": 0.9, "isochoric_heat_capacity_MJ_per_m3_K": 3.12, "heat_carriers": {"median_free_path_nm": 4.5, "median_speed_km_per_s": 3.0, "median_lifetime_ps": 1.7, "percent_of_heat_capacity_that_carries_half_the_heat": 1.5}, "heat_carriers_along_the_best_direction": {"median_speed_km_per_s": 2.4, "median_lifetime_ps": 1.2, "percent_of_heat_capacity_that_carries_half_the_heat": 1.6}, "heat_carriers_along_the_worst_direction": {"median_speed_km_per_s": 2.0, "median_lifetime_ps": 2.8, "percent_of_heat_capacity_that_carries_half_the_heat": 0.36}, "frequency_below_which_heat_is_carried_cm-1": {"50%": 92, "90%": 609}, "percent_of_heat_by_frequency_cm-1": {"0 to 100": 53, "100 to 200": 15, "200 to 300": 6, "300 to 400": 5, "400 to 500": 6, "500 to 600": 5, "600 to 700": 2, "700 to 800": 2, "800 to 900": 2, "over 900": 5}, "percent_of_heat_by_branch": {"1": 19, "2": 23, "3": 8, "4": 4, "5": 2, "6": 1, "7 to 78": 43}, "modes_that_carry_the_most_heat": [{"branch": 2, "at": "q = (0, 0, 1/7)", "equivalent_wavevectors": 2, "frequency_cm-1": 30, "speed_km_per_s": 3.5, "lifetime_ps": 28, "percent_of_heat": 4.0}, {"branch": 2, "at": "q = (0, 1/5, 1/7)", "equivalent_wavevectors": 4, "frequency_cm-1": 47, "speed_km_per_s": 4.6, "lifetime_ps": 8.9, "percent_of_heat": 3.8}, {"branch": 1, "at": "q = (0, 1/5, 0)", "equivalent_wavevectors": 2, "frequency_cm-1": 27, "speed_km_per_s": 3.6, "lifetime_ps": 25, "percent_of_heat": 3.3}, {"branch": 2, "at": "q = (0, 1/5, 0)", "equivalent_wavevectors": 2, "frequency_cm-1": 38, "speed_km_per_s": 4.9, "lifetime_ps": 9.8, "percent_of_heat": 2.4}, {"branch": 1, "at": "q = (1/3, 1/5, −1/7)", "equivalent_wavevectors": 4, "frequency_cm-1": 40, "speed_km_per_s": 3.1, "lifetime_ps": 8.2, "percent_of_heat": 2.0}, {"branch": 3, "at": "q = (0, 1/5, 0)", "equivalent_wavevectors": 2, "frequency_cm-1": 66, "speed_km_per_s": 8.6, "lifetime_ps": 2.4, "percent_of_heat": 1.8}, {"branch": 3, "at": "q = (0, 1/5, 1/7)", "equivalent_wavevectors": 4, "frequency_cm-1": 74, "speed_km_per_s": 6.0, "lifetime_ps": 2.2, "percent_of_heat": 1.6}, {"branch": 1, "at": "q = (0, 0, 1/7)", "equivalent_wavevectors": 2, "frequency_cm-1": 25, "speed_km_per_s": 3.0, "lifetime_ps": 15, "percent_of_heat": 1.6}], "heat_capacity_weighted_anharmonic_linewidth_percent_of_frequency": 3.3, "cubic_forces_at_classical_thermal_displacements_percent_of_harmonic": 18, "four_phonon_percent_of_heat_carrying_phonons_scattering": 21, "tunnelling_percent_of_conductivity": 29}, "structure": {"cell": {"a": 10.395, "b": 8.984, "c": 6.531, "beta": 114.71}, "sites": [["K", "4e", 0, 0.1777, 0.25], ["Be", "8f", 0.1545, 0.2097, 0.843], ["B", "4e", 0, 0.5502, 0.25], ["B", "8f", 0.2485, 0.0193, 0.1836], ["O", "4e", 0, 0.7024, 0.25], ["O", "8f", 0.1142, 0.4661, 0.2643], ["O", "8f", 0.1502, 0.0705, 0.6969], ["O", "8f", 0.2211, 0.1658, 0.1174]], "relaxed_in": "r²SCAN", "starting_structure": "a measured one from the Crystallography Open Database"}, "ground_state": {"method": "r²SCAN", "program": "dft", "energy_above_hull_meV_per_atom": 8, "magnetic_order": "none"}, "notes_on_the_results": {"notes": ["The isotopes' scattering is by Tamura's formula, with each atom's density of modes from our own sum over 12,820 wavevectors, in place of phono3py's widths.", "The four-phonon rates are our own sum of the golden rule. Beside the quartic constants, their amplitude has the cubic ones in second order, which cancel much of the quartic term where stiff bonds swing.", "Resonances, which the three-phonon rates already count, are subtracted from the four-phonon ones, and a rate that then falls below zero is set to zero.", "The direction of the lowest principal value lies 8° from the normal to a and b.", "The conductivity along a may not be converged, since the mesh of phonons has no more wavevectors along a than the coarser one that checks it.", "The conductivity would be 24% higher without four-phonon scattering, and unchanged in the relaxation-time approximation.", "Our own correction for the longest sound waves, which phono3py's mesh samples poorly, gives 9% of the conductivity.", "The grains' walls are taken to scatter every phonon. The conductivity in grains includes 0.83 W/(m K) of tunnelling, which was calculated again with the walls' scattering added to the modes' widths. The values by axis within one grain include tunnelling.", "Tunnelling isn't calculated again for the mean values without four-phonon scattering and with one isotope of each element, but is held at 0.83 W/(m K).", "By the fitted force constants, the lowest optical mode at Γ is 82 cm⁻¹, moving the atoms mostly along c, with 68% of its kinetic energy on O (54% on O2) and 21% on K; and the lowest mode of the waves that double the cell, at q = (0, 0, 1/2), is 68 cm⁻¹, with 55% of its kinetic energy on O (18% on O3 and 16% on O2), 24% on K and 15% on B. A mode can be low because its atoms are heavy, so these shares needn't show which atom is held most loosely.", "A separate calculation of its harmonic spectrum, by frozen waves, found no imaginary mode at its own wavevectors."]}, "run_times": {"this_property": ["Drawing of randomly displaced supercells: 3 s on 4 vCPUs (AMD EPYC).", "r²SCAN single point, 68 runs: from 5 s (78 atoms, 4 k-points) to 20 s (130 atoms, 2×2×2 k-mesh) on 16 vCPUs (AMD EPYC), summing to 10 min.", "r²SCAN single point, 6 runs (104 atoms, 2 k-points): 12 to 17 s each on 4 vCPUs (AMD EPYC), summing to 84 s.", "r²SCAN DFPT permittivity and Born charges with their ground state (26 atoms, 36 k-points, further k-points of its own for the field's response): 14 s on 16 vCPUs (AMD EPYC).", "phono3py and our own script, phonon Boltzmann transport with three-phonon scattering and randomly sampled four-phonon processes, after a fit of force constants to given forces (26 atoms, 210 three-phonon q-points): 18 min on 16 vCPUs (AMD EPYC).", "Together these used 7.7 vCPU-hours."]}}